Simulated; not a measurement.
{"formula": "Ni3VSe2S2", "space_group": "Cmm2", "property": "orbital make-up of the electronic states", "method": {"name": "r²SCAN, with Löwdin's projections of the states", "program": "our DFT code", "known_error": "In our tests on 61 crystals, our DFT code and VASP agreed within 0.05 eV on a centre and 1 point on a share nine times in ten, but another choice of orbitals often changes a share by 10 to 60% of itself, and typically moves a centre by 0.1 eV, or by 0.3 for an early metal's d and 0.7 for a metal's p."}, "notes": ["Our DFT code projects the states on free atoms' orbitals, made orthogonal by Löwdin's method, and our own script averages over energy, so counts and shares are approximate.", "A shell's centre is the mean energy of the middle 80% of its filled states, over all its element's atoms, and its marks are the means around their 10% and 90% points. Its count includes its share of the bonds, so a formally empty shell has one too.", "Energies are from the Fermi level, and states are counted down to −12 eV, or −17 for V 3d, Se 4p and S 3p. A shell may have gaps between its marks, so its centre is a mean and needn't be a level. Weight in a distant band can pull a mark far out, and the centre too.", "Densities of states are of both spins, and are converged to about 5%, except beside narrow peaks and in dips. Those at the Fermi level are averaged over about 0.1 eV, so beside a steep edge they take in its tail.", "The rest of the states lies in shells that aren't named, such as most elements' outer s, or in no orbital, as between the atoms. Most metals' empty p shells aren't projected on, so their neighbours' counts and shares take in part of that weight.", "These states are calculated without spin–orbit coupling, which would split Se 4p.", "The remaining notes are on the crystal's structure and ground state.", "Without a U, r²SCAN can turn an insulating sulfide or selenide with moments into a metal, as r²SCAN did GaV₄S₈ in our tests, though most such metals had no gap in HSE06 either.", "r²SCAN can give a metal moments that are too large, or that the real one lacks, and can choose the wrong order."], "values": {"filled_shells": {"Ni 3d": {"electrons_per_atom": 8.7, "centre_eV": -1.97, "lower_mark_eV": -4.3, "upper_mark_eV": -0.6}, "V 3d": {"electrons_per_atom": 4.0, "centre_eV": -2.64, "lower_mark_eV": -6.6, "upper_mark_eV": -0.6}, "Se 4p": {"electrons_per_atom": 4.5, "centre_eV": -3.88, "lower_mark_eV": -5.6, "upper_mark_eV": -1.3}, "S 3p": {"electrons_per_atom": 4.6, "centre_eV": -4.51, "lower_mark_eV": -5.9, "upper_mark_eV": -1.7}}, "states_at_the_fermi_level_per_eV_per_atom": 0.34, "mean_states_per_eV_per_atom_in_ranges_from_the_fermi_level": {"−1.5 to 0 eV": 1.15, "−0.3 to 0 eV": 0.38, "0 to 0.3 eV": 0.41, "0 to 1.5 eV": 0.3}, "shares_at_the_fermi_level_percent": {"Ni 3d": 66, "Se 4p": 12, "S 3p": 10, "V 3d": 9, "the rest": 4}, "states_at_the_fermi_level_per_eV_per_atom_of_its_element": {"Ni 3d": 0.6, "V 3d": 0.25, "Se 4p": 0.16, "S 3p": 0.13}}, "structure": {"cell": {"a": 7.618, "b": 7.479, "c": 5.331}, "sites": [["Ni", "2a", 0, 0, 0], ["Ni", "4c", 0.25, 0.25, 0.4758], ["V", "2a", 0, 0, 0.4919], ["Se", "4e", 0, 0.2566, 0.741], ["S", "4d", 0.2342, 0, 0.2506]], "relaxed_in": "r²SCAN", "starting_structure": "a calculated one from the Open Quantum Materials Database"}, "ground_state": {"method": "r²SCAN", "program": "our DFT code", "energy_above_hull_meV_per_atom": 21, "magnetic_order": "ferromagnetic"}, "notes_on_the_results": {"notes": ["Within 1.5 eV of the Fermi level the density of states, per eV and atom and averaged over about 0.1 eV, is highest (1.89) at −1.30 eV. It stays above half of that from −2.48 to −1.02 eV, which reaches beyond those 1.5 eV. Unaveraged, it is under 0.002, as in a gap or a very light band, from about +1.00 to +1.30 eV."]}, "run_times": {"this_property": ["Our DFT code, r²SCAN single point with density of states (8 atoms, 7×7×7 k-mesh, 1,872-point k-mesh for the density of states, spin-polarised): 82 s on 16 vCPUs (AMD EPYC)."]}}